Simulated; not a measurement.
{"formula": "K6MnSe4", "space_group": "P6_3mc", "property": "magnetic ground state among collinear orders", "method": {"name": "r²SCAN+rVV10", "program": "dft", "known_error": "On insulators without a U in our tests, it told rightly whether a magnet has a net moment or is an antiferromagnet in 124 of 135, missed measured ordered moments by 0.4 μB on average, and gave an order to 9 of 22 that really have none. Its competing phases and elements may have used one too. Put on one zero, their energies agreed within 0.13 meV per atom in nine of ten, but about one magnetic run in fifty ended in another state."}, "notes": ["The moments are spins alone, and a site's is that within a sphere whose radius is about 0.4 of its atom's shortest bond.", "Without a U, the gap in r²SCAN+rVV10 of a compound with moments on an open d shell can be several times too narrow."], "caution": "Some of these results are doubtful; see the notes after them.", "structure": {"cell": {"a": 10.207, "c": 7.835}, "sites": [["K", "6c", 0.1472, 0.8528, 0], ["K", "6c", 0.4732, 0.5268, 0.3186], ["Mn", "2b", "1/3", "2/3", 0.7016], ["Se", "2b", "1/3", "2/3", 0.0299], ["Se", "6c", 0.1948, 0.8052, 0.601]], "relaxed_in": "r²SCAN+rVV10", "starting_structure": "a measured one from the Crystallography Open Database"}, "values": {"magnetic_order": "antiferromagnetic", "kind_of_order_is_decided_in_this_method": true, "net_moment_μB_per_formula_unit": 0.0, "site_moments_μB": {"Mn": [4.29, -4.29]}, "list_of_orders": [{"order": "the ground state's order (spins opposed in all of the Mn–Mn pairs at 7.08 Å)", "energy_meV_per_magnetic_atom": -1.6}, {"order": "spins opposed in 2/3 of the Mn–Mn pairs at 7.08 Å", "energy_meV_per_magnetic_atom": -1.5}, {"order": "spins opposed in half of the Mn–Mn pairs at 7.08 Å", "energy_meV_per_magnetic_atom": -1.3}, {"order": "spins opposed in 1/3 of the Mn–Mn pairs at 7.08 Å", "energy_meV_per_magnetic_atom": -1.0}, {"order": "parallel spins", "energy_meV_per_magnetic_atom": 0}]}, "ground_state": {"method": "r²SCAN+rVV10", "program": "dft", "energy_above_hull_meV_per_atom": 0}, "notes_on_the_results": {"notes": ["By their coarse meshes of k-points, the list's energies can be several meV off.", "Spins are opposed in all of the Mn–Mn pairs at 7.08 Å and in none at 7.83 Å. The spins form alternating (001) layers, 3.9 Å apart. With its spins parallel, the net moment is 5.00 μB per formula unit, which counts the spin outside the spheres too. The spins lie 7.1 Å or more apart and hardly couple, so they would be paramagnetic at all but the lowest temperatures.", "This is the lowest state found from five collinear starts. The list's distances and energies, per Mn, are from rougher runs with fewer k-points, on the structure relaxed from parallel spins. With the full k-points, and relaxed only where that promised a gain, this state lies 1.6 meV per Mn below parallel spins. Relaxing this order promised next to no gain, so its structure is the one to which the parallel start relaxed."]}}